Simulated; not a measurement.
{"formula": "SrAgBiSe3", "space_group": "P2_1/m", "property": "lattice thermal conductivity", "of": {"temperature_K": 300}, "method": {"name": "the phonons' Boltzmann equation with three-phonon, four-phonon and isotope scattering, and wave-like tunnelling between branches, on forces from r²SCAN+rVV10", "program": "The DFT code, phono3py 4.13 and FourPhonon 1.3, with our own scripts for the force constants", "known_error": "In our test of r²SCAN near 300 K on 7 crystals with such strongly damped phonons, it was typically a factor of 1.4 from the measured value, and mostly too low."}, "notes": ["The crystal is taken as perfectly ordered, and any mixing of its elements on one kind of site, as in a solid solution, would usually lower the conductivity, and greatly if their masses differ widely.", "The conductivity is a mean over directions, for the perfect lattice as it is at 0 K, whether or not that survives to this temperature.", "The force constants were fitted to the forces in 118 randomly displaced supercells, with Born charges found by perturbation theory with r²SCAN.", "The strongest bonds set the cubic forces' share, which says little of a loosely held atom.", "The carriers' medians are weighted by the heat that each mode carries, and that of the free path needn't be the product of the other two. These medians follow whichever modes still carry the heat, so more scattering can raise them.", "Branches are counted from the lowest at each wavevector.", "The phonons' mesh has 735 wavevectors, and a listed mode's share of the heat is that of all its equivalent wavevectors together. The modes nearest Γ also stand for the longer waves that the mesh misses, so their shares, and those of the lowest frequencies, depend on the mesh.", "Tunnelling between branches is in the conductivity, and is left out of the shares of the heat and of the medians.", "An element's sites are numbered in the order in which the structure lists them.", "Wavevectors q are in the reciprocal axes of the conventional cell.", "The vibrations are calculated without spin–orbit coupling, which can shift them with such heavy atoms.", "The remaining notes are on the crystal's structure and ground state.", "r²SCAN+rVV10 puts Cu's and Ag's filled d levels too high, so such a compound's gap is typically 0.6 to 1.1 eV too narrow, and can close.", "With spin–orbit coupling a gap in r²SCAN+rVV10 is usually too narrow, so it needn't be nearer the real one than the gap without."], "caution": "Some of these results are doubtful; see the notes after them.", "structure": {"cell": {"a": 8.529, "b": 4.209, "c": 9.273, "beta": 103.56}, "sites": [["Ag", "2e", 0.0853, 0.25, 0.0844], ["Sr", "2e", 0.1922, 0.25, 0.746], ["Bi", "2e", 0.6749, 0.25, 0.6599], ["Se", "2e", 0.0954, 0.25, 0.3795], ["Se", "2e", 0.5682, 0.25, 0.34], ["Se", "2e", 0.7475, 0.25, 0.9915]], "relaxed_in": "r²SCAN+rVV10", "starting_structure": "a calculated one from the Alexandria database"}, "values": {"conductivity_W_per_m_K": 0.87, "conductivity_by_axis_W_per_m_K": {"a": 0.7, "b": 1.1, "c": 0.78}, "isotopically_pure_conductivity_W_per_m_K": 0.87, "conductivity_in_100_nm_grains_W_per_m_K": 0.69, "conductivity_by_axis_within_one_100_nm_grain_W_per_m_K": {"a": 0.54, "b": 0.94, "c": 0.57}, "frequency_below_which_heat_is_carried_in_100_nm_grains_cm-1": {"50%": 30, "90%": 110}, "percent_of_heat_by_the_lowest_three_branches_in_100_nm_grains": 59, "lattice_thermal_diffusivity_mm2_per_s": 0.58, "isochoric_heat_capacity_MJ_per_m3_K": 1.5, "heat_carriers": {"median_free_path_nm": 22, "median_speed_km_per_s": 1.6, "median_lifetime_ps": 12, "percent_of_heat_capacity_that_carries_half_the_heat": 0.45}, "frequency_below_which_heat_is_carried_cm-1": {"50%": 24, "90%": 99}, "percent_of_heat_by_frequency_cm-1": {"0 to 20": 39, "20 to 40": 33, "40 to 60": 10, "60 to 80": 5, "80 to 100": 3, "100 to 120": 5, "over 120": 5}, "percent_of_heat_by_branch": {"1": 26, "2": 23, "3": 21, "4": 3, "5": 3, "6": 3, "7 to 36": 22}, "modes_that_carry_the_most_heat": [{"branch": 3, "at": "q = (0, 1/15, 0)", "equivalent_wavevectors": 2, "frequency_cm-1": 20, "speed_km_per_s": 3.6, "lifetime_ps": 33, "percent_of_heat": 4.0}, {"branch": 1, "at": "q = (0, 0, 1/7)", "equivalent_wavevectors": 2, "frequency_cm-1": 8, "speed_km_per_s": 1.6, "lifetime_ps": 160, "percent_of_heat": 3.7}, {"branch": 3, "at": "q = (1/7, 0, −1/7)", "equivalent_wavevectors": 2, "frequency_cm-1": 22, "speed_km_per_s": 3.1, "lifetime_ps": 36, "percent_of_heat": 3.4}, {"branch": 1, "at": "q = (1/7, 0, 0)", "equivalent_wavevectors": 2, "frequency_cm-1": 10, "speed_km_per_s": 1.7, "lifetime_ps": 110, "percent_of_heat": 3.4}, {"branch": 3, "at": "q = (0, 1/15, 1/7)", "equivalent_wavevectors": 4, "frequency_cm-1": 25, "speed_km_per_s": 3.2, "lifetime_ps": 16, "percent_of_heat": 2.7}, {"branch": 2, "at": "q = (1/7, 1/15, 0)", "equivalent_wavevectors": 4, "frequency_cm-1": 14, "speed_km_per_s": 1.7, "lifetime_ps": 52, "percent_of_heat": 2.6}, {"branch": 3, "at": "q = (0, 0, 1/7)", "equivalent_wavevectors": 2, "frequency_cm-1": 18, "speed_km_per_s": 3.4, "lifetime_ps": 24, "percent_of_heat": 2.6}, {"branch": 1, "at": "q = (1/7, 1/15, 0)", "equivalent_wavevectors": 4, "frequency_cm-1": 13, "speed_km_per_s": 1.6, "lifetime_ps": 55, "percent_of_heat": 2.3}], "heat_capacity_weighted_anharmonic_linewidth_percent_of_frequency": 6.4, "cubic_forces_at_classical_thermal_displacements_percent_of_harmonic": 23, "four_phonon_percent_of_heat_carrying_phonons_scattering": 11, "tunnelling_percent_of_conductivity": 24}, "ground_state": {"method": "r²SCAN+rVV10", "program": "dft", "energy_above_hull_meV_per_atom": 31, "magnetic_order": "none"}, "notes_on_the_results": {"notes": ["The conductivity would be 10% higher without four-phonon scattering, and unchanged in the relaxation-time approximation.", "Our own correction for the longest sound waves, which phono3py's mesh samples poorly, gives 13% of the conductivity.", "The grains' walls are taken to scatter every phonon. The conductivity in grains includes 0.21 W/(m K) of tunnelling, which was calculated again with the walls' scattering added to the modes' widths. The values by axis within one grain include tunnelling.", "Tunnelling isn't calculated again for the mean values without four-phonon scattering and with one isotope of each element, but is held at 0.21 W/(m K).", "By the fitted force constants, the lowest optical mode at Γ is 34 cm⁻¹, moving the atoms mostly along a, with 48% of its kinetic energy on Ag, 32% on Se (21% on Se3) and 10% on Bi; and the lowest mode of the waves that double the cell, at q = (1/2, 0, 1/2), is 16 cm⁻¹, with 41% of its kinetic energy on Ag, 33% on Se (23% on Se3) and 24% on Bi. Under 40 cm⁻¹ the fit can be off by tens of cm⁻¹, and can hide a weak instability. A mode can be low because its atoms are heavy, so these shares needn't show which atom is held most loosely.", "At 300 K its phonons are strongly damped. Heat then also shifts their frequencies, which is left out, and can change the value by a third or more.", "A separate calculation of its harmonic spectrum, by frozen waves, found no imaginary mode at its own wavevectors."]}, "run_times": {"this_property": ["Drawing of randomly displaced supercells: 2 s on 4 vCPUs (Intel Xeon).", "r²SCAN+rVV10 single point, 122 runs: from 9 s (48 atoms, 4 k-points) to 59 s (60 atoms, 18 k-points) on 16 vCPUs (AMD EPYC), summing to 41 min.", "r²SCAN DFPT permittivity and Born charges with their ground state (12 atoms, 72 k-points, further k-points of its own for the field's response): 68 s on 16 vCPUs (AMD EPYC).", "phono3py and FourPhonon, phonon Boltzmann transport with three-phonon scattering and randomly sampled four-phonon processes, after a fit of force constants to given forces (12 atoms, 735 three-phonon q-points): 5.6 min on 16 vCPUs (Intel Xeon).", "Together these used 13 vCPU-hours."]}}